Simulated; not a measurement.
{"formula": "CdGeAsP", "space_group": "Cc", "property": "electric field gradients and quadrupole couplings", "method": {"name": "r²SCAN", "program": "dft", "known_error": "In our tests on 74 crystals, 83 quadrupole couplings of various elements lay typically 10% from the measured ones, and within 25% four times in five, though small ones can be far off."}, "notes": ["The gradients are for atoms at rest. Vzz is the tensor's principal value of largest size. A coupling is the size of eQVzz/h, for the isotope's tabulated quadrupole moment Q (Stone, IAEA, INDC(NDS)-0833, 2021)."], "caution": "Some of these results are doubtful; see the notes after them.", "structure": {"cell": {"a": 8.302, "b": 8.304, "c": 6.871, "beta": 126.49}, "sites": [["Cd", "4a", 0, 0.1343, 0], ["Ge", "4a", 0.0128, 0.3795, 0.5005], ["As", "4a", 0.1481, 0.1378, 0.7493], ["P", "4a", 0.1182, 0.3931, 0.2513]], "relaxed_in": "r²SCAN", "starting_structure": "a calculated one from the Open Quantum Materials Database"}, "values": {"sites": {"Cd": {"Vzz_1e21_V_per_m2": 5.82, "asymmetry": 0.18}, "Ge": {"Vzz_1e21_V_per_m2": 0.51, "asymmetry": 0.59, "isotope": "73Ge", "quadrupole_coupling_size_MHz": 2.42, "highest_NQR_line_MHz": 0.392}, "As": {"Vzz_1e21_V_per_m2": -18.1, "asymmetry": 0.72, "Vzz_axis": "at 86° to its shortest bond (to Ge)", "isotope": "75As", "quadrupole_coupling_size_MHz": 136, "highest_NQR_line_MHz": 73.7}, "P": {"Vzz_1e21_V_per_m2": -6.85, "asymmetry": 0.83}}}, "ground_state": {"method": "r²SCAN", "program": "dft", "energy_above_hull_meV_per_atom": 3, "magnetic_order": "none"}, "notes_on_the_results": {"notes": ["By Löwdin's projections, As's p orbital along the axis of Vzz holds 1.60 electrons, and the two across it 1.17 each on average. These counts move charge from anions to cations, so they compare only between sites with like neighbours, and to about 0.03 electron. In our tests such counts followed large changes of a gradient, but not always those of about 10%.", "Where the asymmetry is near 1, Vzz's sign and axis say little.", "The remaining notes are on the crystal's structure and ground state.", "At its size, the gap in r²SCAN is typically 20 to 40% too narrow, by our tests, and can be under half the real one."]}, "run_times": {"this_property": ["r²SCAN single point with electric field gradients (8 atoms, 200 k-points): 21 s on 4 vCPUs (AMD EPYC).", "r²SCAN single point (8 atoms, 200 k-points): 28 s on 4 vCPUs (AMD EPYC).", "Together these used 3.3 vCPU-minutes."]}}